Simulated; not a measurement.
{"formula": "RbTlZnBr4", "space_group": "P2_1/m", "property": "effective masses", "method": {"name": "r²SCAN+rVV10 without spin–orbit coupling or phonons, as the bare bands' conductivity masses, averaged over each edge's carriers at 300 K", "program": "The DFT code and BoltzTraP2 26.3.1", "known_error": "Without spin–orbit coupling, masses in compounds of Tl, Pb, Bi, Po or At can be far off, and in our tests on two lead chalcogenides were about four times the measured ones or more."}, "notes": ["A carrier's mass is the harmonic mean over directions.", "The distance to the next band is the least at one k-point, among the states within 0.1 eV of the edge.", "Spin–orbit coupling on its heavy atoms can change the masses markedly.", "Coordinates of k are in the reciprocal axes of the conventional cell.", "The remaining notes are on the crystal's structure and ground state.", "Without spin–orbit coupling, the gap in r²SCAN+rVV10 of a halide of Tl or Pb is typically about 10% too narrow.", "With spin–orbit coupling a gap in r²SCAN+rVV10 is usually too narrow, so it needn't be nearer the real one than the gap without."], "caution": "Some of these results are doubtful; see the notes after them.", "structure": {"cell": {"a": 7.051, "b": 7.323, "c": 9.43, "beta": 109.57}, "sites": [["Rb", "2e", 0.1969, 0.25, 0.0352], ["Tl", "2e", 0.2932, 0.25, 0.5844], ["Zn", "2e", 0.8008, 0.25, 0.2243], ["Br", "2e", 0.575, 0.25, 0.3636], ["Br", "2e", 0.6427, 0.25, 0.9531], ["Br", "4f", -0.0268, 0.0064, 0.7086]], "relaxed_in": "r²SCAN+rVV10", "starting_structure": "a calculated one from the Alexandria database"}, "values": {"electron_mass_mₑ": 0.73, "electron_masses_by_direction_mₑ": {"at 5° from [10−1]": 0.45, "along b": 0.75, "at 12° from [101]": 1.8}, "electron_density_of_states_mass_mₑ": 0.87, "effective_density_of_conduction_states_at_300_K_per_cm3": 2e+19, "conduction_bottom_at": "zone-boundary point k = (0, 0, 0.5)", "distance_to_the_next_conduction_band_eV": 0.55, "hole_mass_mₑ": 2.3, "hole_masses_by_direction_mₑ": {"along b": 1.6, "at 6° from a": 2.7, "at 6° from the normal to the ab plane": 3.7}, "hole_density_of_states_mass_mₑ": 6.3, "effective_density_of_valence_states_at_300_K_per_cm3": 4e+20, "valence_top_at": "near k = (0, 0.36, 0.48)", "distance_to_the_next_valence_band_eV": 0.0}, "ground_state": {"method": "r²SCAN+rVV10", "program": "dft", "energy_above_hull_meV_per_atom": 7, "magnetic_order": "none"}, "notes_on_the_results": {"notes": ["The valence band comes within 0.02 eV of its top at the zone-boundary point k = (0, 0, 0.5) too.", "HSE06 puts a band edge in another valley, so the masses may differ from these."]}, "run_times": {"this_property": ["r²SCAN+rVV10 single point with band energies, 6 runs (14 atoms, 24 k-points): from 11 s (bands at 39 k-points) to 48 s (bands at 257 k-points) on 16 vCPUs (Intel Xeon), summing to 2.6 min.", "r²SCAN+rVV10 single point with band energies (14 atoms, 24 k-points, bands at 1 k-point): 14 s on 4 vCPUs (Intel Xeon).", "BoltzTraP2, band interpolation and Boltzmann transport (14 atoms, 8 bands, 642 irreducible k-points): 18 s on 4 vCPUs (AMD EPYC).", "Together these used 45 vCPU-minutes."]}}